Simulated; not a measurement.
{"formula": "Co3Mn3S8", "space_group": "R-3m", "property": "band gap", "method": {"name": "HSE06, without phonons or spin–orbit coupling", "program": "dft", "known_error": "In our tests HSE06 and r²SCAN disagreed on which magnets are half-metals, as on Co₂MnSi and Co₂FeSi, and we have no test of one spin's gap against measurement."}, "notes": ["HSE06 exaggerates a metal's splitting of the spins, and can make a half-metal of one that really has no such gap, or no moments.", "The calculation keeps the crystal's symmetry, so it could miss a gap that needs orbitals or charges to order, or atoms to pair.", "The remaining notes are on the crystal's structure and ground state.", "Without a U, r²SCAN can turn an insulating sulfide or selenide with moments into a metal, as r²SCAN did GaV₄S₈ in our tests, though most such metals had no gap in HSE06 either.", "r²SCAN can give a metal moments that are too large, or that the real one lacks, and can choose the wrong order."], "caution": "The crystal's structure or ground state is in some doubt; see the notes after the results.", "structure": {"cell": {"a": 6.891, "c": 17.009}, "sites": [["Co", "9d", 0.5, 0, 0.5], ["Mn", "3a", 0, 0, 0], ["Mn", "6c", 0, 0, 0.3745], ["S", "6c", 0, 0, 0.2345], ["S", "18h", 0.152, 0.848, 0.0931]], "relaxed_in": "r²SCAN", "starting_structure": "a calculated one from the Alexandria database"}, "values": {"band_gap_eV": 0.0, "gap_of_one_spin_eV": 1.75}, "ground_state": {"method": "r²SCAN", "program": "dft", "energy_above_hull_meV_per_atom": 46, "band_gap_eV": 0.0, "magnetic_order": "ferrimagnetic", "kind_of_order_is_decided_in_this_method": false}, "notes_on_the_results": {"notes": ["It is a half-metal in HSE06: the minority spin has a gap of 1.75 eV, with the Fermi level about 1.1 eV above the gap's lower edge.", "In r²SCAN it isn't a half-metal.", "The remaining notes are on the crystal's structure and ground state.", "The magnetic order is undecided, since most of the net moment is that of Mn spins, alone or in chains or layers, on which the other spins' couplings largely cancel, and no order was obtained that differs only in that these alternate.", "The Mn ions lie on a symmetry axis and, by a rough count from the net moment, may have their d level partly filled, and no run started from a Jahn–Teller distortion that alternates from ion to ion. So r²SCAN could have missed a gap that needs such a distortion, or an order of the orbitals or charges.", "In its magnetic order, a distortion shifts atoms by up to 0.02 Å, which is averaged out in the structure that is given."]}, "run_times": {"this_property": ["HSE06 single point with band energies, 2 runs (14 atoms, 4×4×4 k-mesh, bands at 4 k-points, spin-polarised): 1.8 to 1.9 min each on 16 vCPUs.", "PBEsol+U single point, 2 runs (14 atoms, 16 k-points, spin-polarised): 6 to 8 s each on 4 vCPUs.", "PBEsol+U search for the lowest filling of the orbitals (14 atoms, 16 k-points, spin-polarised, light settings): 46 s on 4 vCPUs (Intel Xeon).", "Together these used 63 vCPU-minutes."]}}